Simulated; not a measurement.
{"material": "amorphous Nb₂Si₂O₉ on InGaSb₂", "family": "amorphous insulators on silicon, germanium and other cubic channels", "design": {"channel": "InGaSb2", "host": "Si", "guest": "Nb", "share": 0.5, "nitrogen": 0}, "what": "one periodic stack of amorphous Nb₂Si₂O₉ and InGaSb₂(001), with two interfaces", "formula": "Ga24In24Nb26O129Sb40Si26", "method": "A stack is periodic, with two abrupt interfaces on InGaSb₂(001), and has no native oxide, interlayer, hydrogen or fixed charge. Both of the channel's faces end in Ga and In. The insulator has just enough extra anions to take the electrons of the faces' cut bonds. The channel is an unstrained, ordered cell of eight atoms, and not a random alloy. The insulator was melted and quenched between the faces by the learned potential PET-MAD, with every mass set to 25 u, under restraints that keep the channel whole, its back bonds free of anions, the anions apart and the film unpolarised. Then r²SCAN relaxed it for up to about eight steps at one k-point, with the channel's inner planes held, and lined up the two sides by the potentials at their atoms. The insulator's edges are medians over 6 cells of the glass alone, which PET-MAD quenched and r²SCAN relaxed. They are from PBE0 with 1/ε∞ of exact exchange, in one snapshot of PET-MAD's zero-point and 300 K vibrations. The channel's edges are HSE06's at r²SCAN's lattice, with the valence edge raised as spin–orbit coupling raises r²SCAN's. The code is our DFT code, but for the channel's lattice and spin–orbit shift and the glass's ε∞, which are VASP's.", "check_against_measurements": {"summary": "This method failed its check, against internal photoemission from one group on 12 channels and photoemission from seven groups on silicon. Between channels, a change in the insulator's conduction edge over the channel's valence edge was 0.68 eV off (root mean square), where 0.5 was allowed and predicting no change gives 0.70. A change of insulator was 0.69 eV off for electrons, against 0.64, and 0.87 for holes, against 0.92. Without silica, both were about twice as far off as predicting no change. Against internal photoemission, the conduction edges of insulators other than silica lay 0.5 eV too low on silicon, on average, and 0.5 eV too high on germanium. Barriers for holes were 0.7 eV too high on average, and Al₂O₃'s and HfO₂'s on silicon 0.9 to 2.3 eV too high. Nine of the alloy channels weren't compared, SiGe among them. The channel's gap, which the barrier for electrons subtracts, is unchecked, as are the density, the permittivity and the bonds.", "properties": {}}, "caveats": ["The potential feels no long-range field, and it sets where the ions near the interface end up, and so the interface's dipole. Melting eight pairs again in r²SCAN moved their mean barriers by up to 0.7 eV, and the standard errors leave that out.", "A stack has a gap if r²SCAN gives it over 0.3 eV at its one k-point. The others are averaged in, and the mean is unsound if they are the majority.", "By our own rule, a cell is partly crystallised if its cations' strongest Bragg peak is over half a perfect crystal's. Glassy ones have 0.15 to 0.4 of it, and some lie between.", "The hybrid's gaps of these glasses can miss those of real films by about 2 eV either way. Silica's is 9.9 eV against a measured 8.9 (Afanas'ev and Stesmans, 2000)."], "caution": "Some of these results are doubtful; see the notes after them.", "this_stack": {"electron_barrier_ev": 2.057, "hole_barrier_ev": 4.52, "r2scan_gap_at_one_k_point_ev": 1.032}, "mean_of_all_stacks": {"electron_barrier_ev": 2.028, "hole_barrier_ev": 4.547, "percent_with_a_gap": 90.0}, "partly_crystallised": false, "strongest_bragg_peak_of_the_cations": 0.162, "mean_atom_of_the_channel_faces": {"bonds_to_insulator_anions": 1.938, "bonds_to_insulator_cations": 0.0, "bonds_along_the_face": 0.0, "share_with_under_four_bonds": 0.125}, "largest_force_left_ev_angstrom": 0.082, "quench_ps": 13.8, "structure_from_learned_potential": {"lattice_angstrom": [[12.697, 0.0, 0.0], [0.0, 12.697, 0.0], [0.0, 0.0, 35.588]], "sites_fractional": [["Ga", 0.9639, 0.9838, 0.4454], ["In", 0.2629, 0.2363, 0.4549], ["Ga", 0.0527, 0.5297, 0.4429], ["In", 0.235, 0.7469, 0.4464], ["Ga", 0.4873, 0.9901, 0.4252], ["In", 0.7158, 0.2447, 0.448], ["Ga", 0.5235, 0.5066, 0.4383], ["In", 0.7538, 0.6923, 0.4564], ["Sb", 0.133, 0.3674, 0.4055], ["Sb", 0.3725, 0.1345, 0.3947], ["Sb", 0.1051, 0.8774, 0.4023], ["Sb", 0.3891, 0.6349, 0.4033], ["Sb", 0.6132, 0.3668, 0.3936], ["Sb", 0.8729, 0.1341, 0.4048], ["Sb", 0.6249, 0.8516, 0.4016], ["Sb", 0.894, 0.6198, 0.4013], ["Ga", 0.002, 0.2529, 0.3601], ["In", 0.241, 0.9938, 0.3561], ["Ga", 0.999, 0.7529, 0.3564], ["In", 0.2557, 0.5016, 0.3597], ["Ga", 0.4965, 0.2483, 0.352], ["In", 0.7474, 0.9979, 0.3593], ["Ga", 0.5008, 0.75, 0.3555], ["In", 0.7535, 0.501, 0.3565], ["Sb", 0.1164, 0.125, 0.3122], ["Sb", 0.3836, 0.375, 0.3122], ["Sb", 0.1164, 0.625, 0.3122], ["Sb", 0.3836, 0.875, 0.3122], ["Sb", 0.6164, 0.125, 0.3122], ["Sb", 0.8836, 0.375, 0.3122], ["Sb", 0.6164, 0.625, 0.3122], ["Sb", 0.8836, 0.875, 0.3122], ["Ga", 0.0, 0.0, 0.2676], ["In", 0.25, 0.25, 0.2676], ["Ga", 0.0, 0.5, 0.2676], ["In", 0.25, 0.75, 0.2676], ["Ga", 0.5, 0.0, 0.2676], ["In", 0.75, 0.25, 0.2676], ["Ga", 0.5, 0.5, 0.2676], ["In", 0.75, 0.75, 0.2676], ["Sb", 0.1164, 0.375, 0.223], ["Sb", 0.3836, 0.125, 0.223], ["Sb", 0.1164, 0.875, 0.223], ["Sb", 0.3836, 0.625, 0.223], ["Sb", 0.6164, 0.375, 0.223], ["Sb", 0.8836, 0.125, 0.223], ["Sb", 0.6164, 0.875, 0.223], ["Sb", 0.8836, 0.625, 0.223], ["Ga", 0.0, 0.25, 0.1784], ["In", 0.25, 0.0, 0.1784], ["Ga", 0.0, 0.75, 0.1784], ["In", 0.25, 0.5, 0.1784], ["Ga", 0.5, 0.25, 0.1784], ["In", 0.75, 0.0, 0.1784], ["Ga", 0.5, 0.75, 0.1784], ["In", 0.75, 0.5, 0.1784], ["Sb", 0.1164, 0.125, 0.1338], ["Sb", 0.3836, 0.375, 0.1338], ["Sb", 0.1164, 0.625, 0.1338], ["Sb", 0.3836, 0.875, 0.1338], ["Sb", 0.6164, 0.125, 0.1338], ["Sb", 0.8836, 0.375, 0.1338], ["Sb", 0.6164, 0.625, 0.1338], ["Sb", 0.8836, 0.875, 0.1338], ["Ga", 0.9954, 0.0032, 0.0908], ["In", 0.2484, 0.2533, 0.0884], ["Ga", 0.0005, 0.4974, 0.0892], ["In", 0.2508, 0.7541, 0.0864], ["Ga", 0.5004, 0.9954, 0.0874], ["In", 0.7512, 0.2506, 0.0909], ["Ga", 0.4875, 0.5115, 0.0921], ["In", 0.7416, 0.76, 0.0887], ["Sb", 0.122, 0.3829, 0.0434], ["Sb", 0.384, 0.1296, 0.0431], ["Sb", 0.1179, 0.8945, 0.0459], ["Sb", 0.3932, 0.6319, 0.0424], ["Sb", 0.6246, 0.4024, 0.054], ["Sb", 0.8774, 0.1209, 0.0473], ["Sb", 0.6191, 0.8811, 0.0385], ["Sb", 0.8803, 0.6293, 0.0496], ["Ga", 0.9848, 0.2668, 0.0072], ["In", 0.2358, 0.0224, 0.9953], ["Ga", 0.0235, 0.7354, 0.012], ["In", 0.2349, 0.5342, 0.0006], ["Ga", 0.5371, 0.2514, 0.0181], ["In", 0.7252, 0.0397, 0.9926], ["Ga", 0.5342, 0.728, 0.9944], ["In", 0.7345, 0.5351, 0.0022], ["O", 0.741, 0.5711, 0.6722], ["O", 0.5396, 0.1238, 0.555], ["Si", 0.1446, 0.2359, 0.7158], ["O", 0.0285, 0.7169, 0.5991], ["O", 0.9792, 0.8124, 0.7473], ["Nb", 0.0072, 0.152, 0.5933], ["Si", 0.3905, 0.2508, 0.7928], ["Nb", 0.5201, 0.2786, 0.6776], ["Si", 0.8806, 0.3943, 0.5886], ["O", 0.385, 0.6219, 0.823], ["O", 0.9895, 0.4829, 0.485], ["O", 0.7661, 0.3802, 0.4731], ["Si", 0.2642, 0.3657, 0.8586], ["O", 0.1352, 0.09, 0.6062], ["O", 0.2615, 0.75, 0.951], ["O", 0.6647, 0.996, 0.4776], ["O", 0.3324, 0.1114, 0.5858], ["O", 0.9346, 0.408, 0.803], ["O", 0.6116, 0.4244, 0.8891], ["Si", 0.858, 0.9367, 0.565], ["O", 0.4294, 0.3906, 0.693], ["O", 0.5181, 0.256, 0.7911], ["O", 0.9978, 0.566, 0.8606], ["Nb", 0.958, 0.8659, 0.931], ["Si", 0.71, 0.9628, 0.906], ["Si", 0.9264, 0.5374, 0.5179], ["O", 0.3905, 0.7241, 0.6202], ["O", 0.2324, 0.2965, 0.896], ["Nb", 0.5716, 0.5304, 0.9272], ["O", 0.3045, 0.8753, 0.5635], ["O", 0.5882, 0.3417, 0.6307], ["O", 0.6414, 0.4376, 0.5283], ["O", 0.1481, 0.8822, 0.6124], ["Nb", 0.5938, 0.7597, 0.768], ["O", 0.1041, 0.8932, 0.9151], ["O", 0.012, 0.8244, 0.6646], ["O", 0.6589, 0.8532, 0.6542], ["Nb", 0.7272, 0.3658, 0.866], ["Nb", 0.8677, 0.8505, 0.7935], ["O", 0.6079, 0.7198, 0.8191], ["O", 0.4871, 0.9482, 0.6836], ["Si", 0.0378, 0.6816, 0.8752], ["Si", 0.1015, 0.0765, 0.5106], ["O", 0.3143, 0.5594, 0.7576], ["Nb", 0.1179, 0.1974, 0.9044], ["O", 0.4322, 0.707, 0.5399], ["O", 0.7643, 0.3378, 0.5827], ["O", 0.9753, 0.9892, 0.9673], ["Si", 0.018, 0.7479, 0.5548], ["Nb", 0.3148, 0.6972, 0.6628], ["O", 0.7058, 0.6279, 0.892], ["O", 0.6523, 0.9922, 0.9441], ["O", 0.4522, 0.1857, 0.6435], ["O", 0.8247, 0.5398, 0.7441], ["O", 0.7727, 0.6975, 0.6173], ["O", 0.6567, 0.2958, 0.6994], ["O", 0.1967, 0.3553, 0.7116], ["O", 0.7793, 0.9477, 0.8139], ["O", 0.8582, 0.4918, 0.6186], ["O", 0.108, 0.6283, 0.0055], ["Si", 0.699, 0.993, 0.7437], ["O", 0.9941, 0.0978, 0.9057], ["O", 0.4463, 0.7299, 0.7662], ["O", 0.3355, 0.8158, 0.6944], ["O", 0.5963, 0.7789, 0.59], ["Si", 0.2674, 0.0683, 0.7611], ["O", 0.4488, 0.0246, 0.4741], ["O", 0.5219, 0.9154, 0.5363], ["O", 0.7768, 0.8925, 0.596], ["O", 0.0371, 0.1998, 0.9629], ["O", 0.0982, 0.7348, 0.84], ["O", 0.368, 0.2481, 0.5006], ["O", 0.831, 0.9273, 0.916], ["O", 0.689, 0.0995, 0.7698], ["O", 0.014, 0.2285, 0.7169], ["O", 0.1539, 0.6161, 0.4573], ["Nb", 0.7586, 0.6508, 0.7171], ["O", 0.7355, 0.4629, 0.8227], ["O", 0.2253, 0.9019, 0.8494], ["O", 0.8316, 0.7463, 0.8311], ["O", 0.8282, 0.7642, 0.6946], ["Nb", 0.7057, 0.7331, 0.8599], ["O", 0.1524, 0.4098, 0.8408], ["O", 0.9392, 0.8467, 0.5524], ["O", 0.8706, 0.3391, 0.9863], ["O", 0.755, 0.7463, 0.7642], ["O", 0.1966, 0.1715, 0.7501], ["O", 0.0063, 0.0099, 0.4926], ["Nb", 0.9323, 0.8747, 0.7056], ["Nb", 0.7529, 0.2903, 0.9596], ["O", 0.3564, 0.1277, 0.7865], ["O", 0.1069, 0.661, 0.9125], ["O", 0.1481, 0.1551, 0.6796], ["O", 0.785, 0.2812, 0.7635], ["Si", 0.2187, 0.8696, 0.5283], ["O", 0.6112, 0.9042, 0.7581], ["Nb", 0.7572, 0.1069, 0.8264], ["O", 0.167, 0.13, 0.4777], ["O", 0.6645, 0.8552, 0.8855], ["Si", 0.7118, 0.4777, 0.4934], ["Nb", 0.628, 0.3956, 0.585], ["O", 0.8452, 0.9047, 0.4555], ["O", 0.3401, 0.4636, 0.8682], ["O", 0.64, 0.409, 0.7606], ["O", 0.3247, 0.5654, 0.6844], ["O", 0.6223, 0.6264, 0.9717], ["O", 0.0552, 0.1593, 0.5417], ["Si", 0.6046, 0.9651, 0.6663], ["O", 0.0003, 0.8932, 0.8103], ["O", 0.9478, 0.7617, 0.8911], ["O", 0.9861, 0.0162, 0.7018], ["O", 0.3477, 0.907, 0.9888], ["O", 0.2933, 0.6626, 0.8855], ["O", 0.3532, 0.3415, 0.761], ["Nb", 0.7897, 0.4229, 0.7765], ["O", 0.9642, 0.3014, 0.5966], ["O", 0.9442, 0.7765, 0.9701], ["O", 0.6982, 0.2482, 0.8353], ["Nb", 0.2144, 0.9736, 0.8986], ["Si", 0.7008, 0.8043, 0.614], ["Si", 0.0886, 0.7847, 0.6308], ["Si", 0.229, 0.6496, 0.9247], ["Si", 0.3439, 0.6644, 0.783], ["O", 0.1728, 0.704, 0.6506], ["O", 0.2064, 0.0783, 0.9401], ["O", 0.0312, 0.2926, 0.8802], ["O", 0.8039, 0.5659, 0.5041], ["O", 0.13, 0.7811, 0.5372], ["Nb", 0.154, 0.8497, 0.8095], ["O", 0.5081, 0.1981, 0.7216], ["O", 0.7176, 0.7959, 0.4971], ["O", 0.9722, 0.6485, 0.5324], ["O", 0.6116, 0.6681, 0.7255], ["Nb", 0.4946, 0.3096, 0.5095], ["O", 0.4784, 0.4648, 0.953], ["O", 0.6591, 0.5321, 0.6028], ["Nb", 0.6288, 0.2628, 0.7523], ["Si", 0.3612, 0.9437, 0.69], ["O", 0.1793, 0.1014, 0.8706], ["Nb", 0.9997, 0.4209, 0.8493], ["O", 0.2527, 0.5395, 0.9445], ["O", 0.6964, 0.4301, 0.9574], ["O", 0.8176, 0.9382, 0.7438], ["O", 0.866, 0.4077, 0.8767], ["O", 0.3271, 0.0106, 0.7262], ["O", 0.6442, 0.5577, 0.4644], ["Si", 0.0189, 0.1317, 0.6847], ["O", 0.6027, 0.0451, 0.6311], ["O", 0.6749, 0.0168, 0.7001], ["Si", 0.7612, 0.5731, 0.6272], ["O", 0.2463, 0.7488, 0.785], ["O", 0.916, 0.4528, 0.551], ["O", 0.6481, 0.2064, 0.9874], ["O", 0.272, 0.8479, 0.4889], ["O", 0.1731, 0.99, 0.5353], ["Si", 0.3588, 0.8343, 0.9523], ["Nb", 0.2554, 0.9917, 0.603], ["O", 0.9146, 0.0406, 0.5818], ["Nb", 0.4771, 0.0902, 0.6022], ["O", 0.4698, 0.7732, 0.9519], ["O", 0.959, 0.1462, 0.646], ["O", 0.5922, 0.2073, 0.489], ["O", 0.2904, 0.9859, 0.6548], ["O", 0.4877, 0.5984, 0.8892], ["Nb", 0.3183, 0.4395, 0.7238], ["Nb", 0.5515, 0.0337, 0.5101], ["O", 0.7108, 0.0546, 0.8744], ["O", 0.3414, 0.9135, 0.9153], ["O", 0.1972, 0.9747, 0.7802], ["O", 0.7938, 0.9724, 0.5281], ["O", 0.8353, 0.1412, 0.9587], ["Nb", 0.4553, 0.8026, 0.5725], ["O", 0.8873, 0.1362, 0.8279], ["O", 0.331, 0.2899, 0.8305], ["Si", 0.9551, 0.1038, 0.9487], ["O", 0.4309, 0.9515, 0.6064], ["Si", 0.3774, 0.5847, 0.8665], ["Si", 0.7611, 0.9126, 0.4893], ["O", 0.499, 0.3399, 0.5619], ["O", 0.4765, 0.4195, 0.4764], ["O", 0.7435, 0.2667, 0.9096]]}, "structure_after_r2scan": {"lattice_angstrom": [[12.697, 0.0, 0.0], [0.0, 12.697, 0.0], [0.0, 0.0, 35.588]], "sites_fractional": [["Ga", 0.9636, 0.9804, 0.4459], ["In", 0.2565, 0.2358, 0.4547], ["Ga", 0.045, 0.5286, 0.443], ["In", 0.2273, 0.7398, 0.4463], ["Ga", 0.4812, 0.9911, 0.4248], ["In", 0.7113, 0.2451, 0.448], ["Ga", 0.521, 0.5065, 0.4364], ["In", 0.7332, 0.7009, 0.4511], ["Sb", 0.1281, 0.3669, 0.406], ["Sb", 0.3701, 0.1377, 0.3949], ["Sb", 0.1019, 0.874, 0.4022], ["Sb", 0.3863, 0.6362, 0.4033], ["Sb", 0.613, 0.3671, 0.3927], ["Sb", 0.8735, 0.135, 0.4068], ["Sb", 0.6186, 0.8528, 0.4007], ["Sb", 0.89, 0.624, 0.4022], ["Ga", 0.0007, 0.2522, 0.3596], ["In", 0.2393, 0.9921, 0.3567], ["Ga", 0.9961, 0.7508, 0.3559], ["In", 0.2539, 0.4993, 0.36], ["Ga", 0.4961, 0.2481, 0.3514], ["In", 0.7502, 0.0003, 0.3599], ["Ga", 0.4969, 0.7473, 0.3544], ["In", 0.7557, 0.502, 0.3567], ["Sb", 0.1164, 0.125, 0.3122], ["Sb", 0.3836, 0.375, 0.3122], ["Sb", 0.1164, 0.625, 0.3122], ["Sb", 0.3836, 0.875, 0.3122], ["Sb", 0.6164, 0.125, 0.3122], ["Sb", 0.8836, 0.375, 0.3122], ["Sb", 0.6164, 0.625, 0.3122], ["Sb", 0.8836, 0.875, 0.3122], ["Ga", 0.0, 0.0, 0.2676], ["In", 0.25, 0.25, 0.2676], ["Ga", 0.0, 0.5, 0.2676], ["In", 0.25, 0.75, 0.2676], ["Ga", 0.5, 0.0, 0.2676], ["In", 0.75, 0.25, 0.2676], ["Ga", 0.5, 0.5, 0.2676], ["In", 0.75, 0.75, 0.2676], ["Sb", 0.1164, 0.375, 0.223], ["Sb", 0.3836, 0.125, 0.223], ["Sb", 0.1164, 0.875, 0.223], ["Sb", 0.3836, 0.625, 0.223], ["Sb", 0.6164, 0.375, 0.223], ["Sb", 0.8836, 0.125, 0.223], ["Sb", 0.6164, 0.875, 0.223], ["Sb", 0.8836, 0.625, 0.223], ["Ga", 0.0, 0.25, 0.1784], ["In", 0.25, 0.0, 0.1784], ["Ga", 0.0, 0.75, 0.1784], ["In", 0.25, 0.5, 0.1784], ["Ga", 0.5, 0.25, 0.1784], ["In", 0.75, 0.0, 0.1784], ["Ga", 0.5, 0.75, 0.1784], ["In", 0.75, 0.5, 0.1784], ["Sb", 0.1164, 0.125, 0.1338], ["Sb", 0.3836, 0.375, 0.1338], ["Sb", 0.1164, 0.625, 0.1338], ["Sb", 0.3836, 0.875, 0.1338], ["Sb", 0.6164, 0.125, 0.1338], ["Sb", 0.8836, 0.375, 0.1338], ["Sb", 0.6164, 0.625, 0.1338], ["Sb", 0.8836, 0.875, 0.1338], ["Ga", 0.0014, 0.9981, 0.0912], ["In", 0.2545, 0.2479, 0.0888], ["Ga", 0.0036, 0.4935, 0.0902], ["In", 0.2551, 0.7517, 0.086], ["Ga", 0.5036, 0.9919, 0.0869], ["In", 0.7568, 0.2442, 0.0908], ["Ga", 0.4928, 0.5064, 0.0918], ["In", 0.7443, 0.7572, 0.0887], ["Sb", 0.1242, 0.3761, 0.0444], ["Sb", 0.392, 0.1281, 0.0417], ["Sb", 0.1215, 0.8899, 0.045], ["Sb", 0.3981, 0.6259, 0.0422], ["Sb", 0.629, 0.3945, 0.0529], ["Sb", 0.8825, 0.1127, 0.0466], ["Sb", 0.6214, 0.8738, 0.0371], ["Sb", 0.8829, 0.6224, 0.0497], ["Ga", 0.9954, 0.2537, 0.0074], ["In", 0.2505, 0.0119, 0.9961], ["Ga", 0.0263, 0.7281, 0.0131], ["In", 0.2372, 0.5257, 0.003], ["Ga", 0.5465, 0.2459, 0.0143], ["In", 0.7335, 0.0281, 0.9916], ["Ga", 0.5427, 0.7129, 0.9937], ["In", 0.7434, 0.521, 0.0022], ["O", 0.7362, 0.5545, 0.6716], ["O", 0.5425, 0.1118, 0.5561], ["Si", 0.1584, 0.2209, 0.7175], ["O", 0.0364, 0.6996, 0.595], ["O", 0.9897, 0.7927, 0.7417], ["Nb", 0.0062, 0.1415, 0.5941], ["Si", 0.4133, 0.2366, 0.7908], ["Nb", 0.5317, 0.2631, 0.6759], ["Si", 0.8783, 0.3855, 0.5851], ["O", 0.3995, 0.601, 0.8243], ["O", 0.9715, 0.4803, 0.4825], ["O", 0.7578, 0.3813, 0.4727], ["Si", 0.2861, 0.3471, 0.8576], ["O", 0.1356, 0.0766, 0.6063], ["O", 0.2778, 0.7403, 0.9507], ["O", 0.6641, 0.9926, 0.4793], ["O", 0.3328, 0.103, 0.5872], ["O", 0.9603, 0.3932, 0.8009], ["O", 0.635, 0.4102, 0.886], ["Si", 0.8582, 0.9271, 0.5665], ["O", 0.4443, 0.3794, 0.6913], ["O", 0.541, 0.2417, 0.7892], ["O", 0.0243, 0.5505, 0.8605], ["Nb", 0.9731, 0.8527, 0.9307], ["Si", 0.7309, 0.9468, 0.9036], ["Si", 0.9188, 0.5329, 0.5181], ["O", 0.3933, 0.7143, 0.6195], ["O", 0.2529, 0.2768, 0.8944], ["Nb", 0.5885, 0.5082, 0.9266], ["O", 0.3046, 0.863, 0.5621], ["O", 0.6026, 0.3101, 0.6272], ["O", 0.6211, 0.4309, 0.5253], ["O", 0.1497, 0.8684, 0.6096], ["Nb", 0.6133, 0.7408, 0.7702], ["O", 0.1175, 0.8794, 0.9137], ["O", 0.0125, 0.8084, 0.6598], ["O", 0.6562, 0.8351, 0.6533], ["Nb", 0.7498, 0.3489, 0.8638], ["Nb", 0.888, 0.8288, 0.7898], ["O", 0.6385, 0.703, 0.8207], ["O", 0.4874, 0.9302, 0.6824], ["Si", 0.053, 0.6685, 0.8763], ["Si", 0.1028, 0.0685, 0.5111], ["O", 0.3357, 0.5437, 0.7573], ["Nb", 0.1353, 0.1834, 0.9047], ["O", 0.4314, 0.6949, 0.5387], ["O", 0.7636, 0.336, 0.572], ["O", 0.9917, 0.9771, 0.9658], ["Si", 0.0187, 0.7402, 0.5519], ["Nb", 0.3176, 0.683, 0.6616], ["O", 0.7335, 0.6059, 0.8898], ["O", 0.6725, 0.9779, 0.9413], ["O", 0.4524, 0.1721, 0.6452], ["O", 0.8453, 0.5229, 0.7407], ["O", 0.7648, 0.679, 0.6156], ["O", 0.673, 0.2759, 0.6967], ["O", 0.211, 0.34, 0.7128], ["O", 0.8012, 0.9249, 0.8114], ["O", 0.8472, 0.4747, 0.6171], ["O", 0.1194, 0.6309, 0.0038], ["Si", 0.7094, 0.9734, 0.7421], ["O", 0.0084, 0.0904, 0.9049], ["O", 0.4653, 0.7136, 0.7696], ["O", 0.3348, 0.7999, 0.6943], ["O", 0.5963, 0.7705, 0.5873], ["Si", 0.2836, 0.0548, 0.7614], ["O", 0.4447, 0.0248, 0.4738], ["O", 0.5153, 0.9066, 0.5342], ["O", 0.7794, 0.8769, 0.5972], ["O", 0.0522, 0.1872, 0.9633], ["O", 0.1153, 0.7258, 0.8424], ["O", 0.361, 0.2515, 0.5001], ["O", 0.8553, 0.9223, 0.9123], ["O", 0.7072, 0.0804, 0.7678], ["O", 0.0282, 0.2123, 0.719], ["O", 0.1513, 0.6072, 0.4591], ["Nb", 0.77, 0.632, 0.7157], ["O", 0.7594, 0.4434, 0.8186], ["O", 0.2465, 0.8873, 0.85], ["O", 0.8637, 0.7209, 0.8261], ["O", 0.8336, 0.7456, 0.6916], ["Nb", 0.7434, 0.7137, 0.8596], ["O", 0.1764, 0.3916, 0.8384], ["O", 0.9447, 0.8426, 0.5542], ["O", 0.8842, 0.3271, 0.985], ["O", 0.7727, 0.7286, 0.7625], ["O", 0.2101, 0.1572, 0.752], ["O", 0.0103, 0.9982, 0.4932], ["Nb", 0.9381, 0.8594, 0.7018], ["Nb", 0.7689, 0.2762, 0.9582], ["O", 0.3774, 0.1139, 0.7846], ["O", 0.1211, 0.6528, 0.9141], ["O", 0.1618, 0.1409, 0.681], ["O", 0.8074, 0.2625, 0.7616], ["Si", 0.2198, 0.8628, 0.5266], ["O", 0.6256, 0.8855, 0.7589], ["Nb", 0.7761, 0.0871, 0.8234], ["O", 0.1657, 0.1257, 0.4785], ["O", 0.6953, 0.832, 0.8859], ["Si", 0.7025, 0.4768, 0.4939], ["Nb", 0.624, 0.3797, 0.5822], ["O", 0.8435, 0.9041, 0.4564], ["O", 0.3589, 0.4445, 0.8702], ["O", 0.6648, 0.3926, 0.757], ["O", 0.3293, 0.5514, 0.6836], ["O", 0.6287, 0.6079, 0.9708], ["O", 0.0535, 0.1479, 0.5428], ["Si", 0.6047, 0.9478, 0.6656], ["O", 0.0235, 0.8728, 0.805], ["O", 0.9552, 0.7416, 0.8914], ["O", 0.9986, 0.0001, 0.6999], ["O", 0.3611, 0.8962, 0.9892], ["O", 0.3081, 0.6433, 0.8867], ["O", 0.3732, 0.3264, 0.7595], ["Nb", 0.8189, 0.4044, 0.7739], ["O", 0.954, 0.2875, 0.5952], ["O", 0.9485, 0.7682, 0.9703], ["O", 0.7236, 0.2301, 0.8332], ["Nb", 0.2298, 0.9604, 0.8983], ["Si", 0.6991, 0.789, 0.6129], ["Si", 0.0924, 0.7686, 0.6273], ["Si", 0.2434, 0.6377, 0.9261], ["Si", 0.3625, 0.6462, 0.7842], ["O", 0.1762, 0.6901, 0.6484], ["O", 0.219, 0.0648, 0.9398], ["O", 0.052, 0.2836, 0.8804], ["O", 0.7921, 0.554, 0.5118], ["O", 0.1287, 0.775, 0.533], ["Nb", 0.1749, 0.8335, 0.81], ["O", 0.5219, 0.1871, 0.7205], ["O", 0.7165, 0.7916, 0.4973], ["O", 0.965, 0.6486, 0.528], ["O", 0.6249, 0.6456, 0.7286], ["Nb", 0.4888, 0.3123, 0.5073], ["O", 0.4988, 0.4316, 0.9498], ["O", 0.6458, 0.5141, 0.6037], ["Nb", 0.6506, 0.2492, 0.7496], ["Si", 0.3618, 0.9271, 0.689], ["O", 0.1918, 0.0862, 0.8701], ["Nb", 0.0242, 0.4063, 0.848], ["O", 0.2644, 0.5287, 0.9469], ["O", 0.7163, 0.4181, 0.9554], ["O", 0.8279, 0.92, 0.7398], ["O", 0.887, 0.3964, 0.8732], ["O", 0.3334, 0.9983, 0.7246], ["O", 0.6394, 0.5594, 0.4644], ["Si", 0.0324, 0.1184, 0.6857], ["O", 0.6022, 0.03, 0.6311], ["O", 0.6765, 0.9979, 0.6992], ["Si", 0.7509, 0.5556, 0.6263], ["O", 0.2635, 0.7289, 0.7859], ["O", 0.9343, 0.4527, 0.5527], ["O", 0.6589, 0.1964, 0.9851], ["O", 0.2737, 0.8443, 0.4871], ["O", 0.1776, 0.9837, 0.5355], ["Si", 0.3741, 0.8251, 0.9524], ["Nb", 0.2556, 0.9798, 0.602], ["O", 0.9108, 0.0315, 0.5851], ["Nb", 0.4777, 0.0792, 0.6025], ["O", 0.485, 0.7648, 0.9512], ["O", 0.9707, 0.1429, 0.6479], ["O", 0.5842, 0.2074, 0.4885], ["O", 0.2897, 0.9678, 0.654], ["O", 0.5042, 0.5803, 0.8901], ["Nb", 0.334, 0.4252, 0.723], ["Nb", 0.5473, 0.0276, 0.5098], ["O", 0.7245, 0.0336, 0.8703], ["O", 0.3577, 0.9053, 0.9158], ["O", 0.2194, 0.9597, 0.7818], ["O", 0.7941, 0.9643, 0.5299], ["O", 0.8501, 0.1289, 0.9579], ["Nb", 0.4544, 0.7921, 0.5706], ["O", 0.9073, 0.1099, 0.8252], ["O", 0.3569, 0.2753, 0.8293], ["Si", 0.97, 0.0925, 0.948], ["O", 0.4295, 0.9406, 0.6051], ["Si", 0.3931, 0.5663, 0.8679], ["Si", 0.7605, 0.9085, 0.4905], ["O", 0.4938, 0.3276, 0.5616], ["O", 0.4671, 0.4172, 0.4722], ["O", 0.7677, 0.2546, 0.9077]]}, "definitions": "The barrier for holes is the channel's valence edge less the insulator's, and that for electrons is the insulator's conduction edge less the channel's. By our own rule, the glass's valence edge passes over one filled level for every 20 anions, which in oxides usually puts it 0.2 to 0.7 eV under the highest, and with nitrogen can put it further. Its conduction edge passes over up to as many empty levels that are spread over fewer than ten atoms.", "notes_on_the_results": {"caveats": ["The channel has next to no gap in this calculation, and any that the real one has would lower the barrier for electrons."]}, "run_times": ["r²SCAN and HSE06 on the channel's crystal in our DFT code (8 atoms): 296 s on 16 vCPUs (Intel Xeon).", "melt, quench and vibrations of the glass with PET-MAD, 6 runs (104 atoms): 958 to 1,610 s each on 4 vCPUs (AMD EPYC, Intel Xeon).", "r²SCAN relaxation of the glass in our DFT code, 6 runs (104 atoms): 196 to 941 s each on 16 vCPUs (AMD EPYC, Intel Xeon).", "levels of the glass in our DFT code, once with HSE06 and twice with dielectric-dependent PBE0, 6 runs (104 atoms): 243 to 630 s each on 16 vCPUs (AMD EPYC, Intel Xeon).", "melt and quench of the insulator on the channel with PET-MAD, 10 runs (269 atoms): 855 to 1,498 s each on 16 vCPUs (AMD EPYC, Intel Xeon).", "r²SCAN relaxation of the stack in our DFT code, 10 runs (269 atoms): 431 to 799 s each on 16 vCPUs (AMD EPYC, Intel Xeon)."]}